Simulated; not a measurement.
{"formula": "TaCoGa", "space_group": "P-62m", "property": "Bader charges", "method": {"name": "r²SCAN, with Bader's analysis of the density", "program": "our DFT code", "known_error": "In our tests on over 100 crystals, our DFT code's and VASP's mean charges of an element differed by 0.01 e in the median, and by about 0.3 e at most, in perchlorates, where our DFT code's match a calculation with all the electrons."}, "notes": ["Sites are numbered by element in the order of the structure's list, and are given only where an element's atoms differ by 0.05 e or more.", "A Bader charge is not an oxidation state: in a salt it's usually smaller, and in an alloy it also counts how the atoms share the space.", "Our own script averages the atoms' charges, and gives any maximum of the density on a bond between two like atoms of a non-metal or metalloid to those atoms.", "Electrons between the atoms, as in an electride, count as an atom's unless the density has a maximum there.", "The values leave out spin–orbit coupling.", "The remaining notes are on the crystal's structure and ground state.", "r²SCAN puts the magnetic metals Cr, Fe and Co too low in energy beside many of their compounds, so one that has been made can seem unstable, most of all where that element is among its competing phases.", "r²SCAN can give a metal moments that are too large, or that the real one lacks, and can choose the wrong order."], "values": {"mean_charges_e": {"Ta": 1.09, "Co": -0.88, "Ga": -0.2}, "charges_of_unlike_sites_e": {"Co1": -0.73, "Co2": -0.96}, "mean_basin_volumes_Å3": {"Ta": 14.4, "Co": 13.8, "Ga": 13.8}}, "structure": {"cell": {"a": 6.917, "c": 3.039}, "sites": [["Ta", "3f", 0.3852, 0, 0], ["Co", "1a", 0, 0, 0], ["Co", "2d", "1/3", "2/3", 0.5], ["Ga", "3g", 0.724, 0, 0.5]], "relaxed_in": "r²SCAN", "starting_structure": "a calculated one from the Alexandria database"}, "ground_state": {"method": "r²SCAN", "program": "our DFT code", "energy_above_hull_meV_per_atom": 54, "magnetic_order": "ferromagnetic"}, "notes_on_the_results": {"notes": ["The remaining notes are on the crystal's structure and ground state.", "Spin–orbit coupling takes the ground state's density of states at the Fermi level from 0.07 to 0.10 per eV per atom."]}, "run_times": {"this_property": ["Our DFT code, r²SCAN single point with Bader charges (9 atoms, 784 k-points, spin-polarised): 2.8 min on 4 vCPUs (AMD EPYC)."]}}